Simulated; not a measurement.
{"formula": "Nb", "space_group": "P-1", "property": "plasma frequency and Fermi velocity", "method": {"name": "r²SCAN", "program": "The DFT code and BoltzTraP2 26.3.1", "known_error": "In our tests on 28 metals, its plasma frequencies missed the measured ones by 13% in the median and were mostly too high, most of all in the magnets Fe and FeSn, at 1.7 and 2.6 times the measured."}, "notes": ["BoltzTraP2 interpolated the bands from 3980 irreducible k-points. The sums over the Fermi surface are at 300 K, without spin–orbit coupling. The plasma frequency is Drude's, unscreened. All electrons are taken to have one mean free path λ, which isn't calculated. Correlations that make electrons heavier are left out."], "caution": "The crystal's structure or ground state is in some doubt; see the notes after the results.", "structure": {"cell": {"a": 5.39, "b": 6.887, "c": 7.055, "alpha": 107.18, "beta": 108.91, "gamma": 102.2}, "sites": [["Nb", "1a", 0, 0, 0], ["Nb", "1d", 0.5, 0, 0], ["Nb", "2i", 0.0101, 0.1644, 0.4355], ["Nb", "2i", 0.0279, 0.5798, 0.8064], ["Nb", "2i", 0.2801, 0.3167, 0.9102], ["Nb", "2i", 0.3741, 0.8341, 0.3027], ["Nb", "2i", 0.4701, 0.6481, 0.648]], "relaxed_in": "r²SCAN", "starting_structure": "a calculated one from the Alexandria database"}, "values": {"plasma_frequency_eV": 2.55, "rms_fermi_velocity_1e5_m_per_s": 2.08, "resistivity_times_mean_free_path_1e-16_ohm_m2": 17.0, "lowest_plasma_frequency_eV": 2.34, "highest_plasma_frequency_eV": 2.82, "resistivity_times_mean_free_path_along_best_axis_1e-16_ohm_m2": 14.8, "resistivity_times_mean_free_path_along_worst_axis_1e-16_ohm_m2": 19.4}, "measured": ["Measured on Nb (Im-3m): plasma energy 7.21 eV (from infrared Drude fit, optical).", "Measured on Nb (Im-3m): product of resistivity and mean free path 3.72 10⁻¹⁶ Ω m² (the material constant of Mayadas et al.).", "Measured on Nb (Im-3m): product of resistivity and mean free path 3.7 10⁻¹⁶ Ω m² (the empirical constant of Goodman and Kuhn)."], "ground_state": {"method": "r²SCAN", "program": "dft", "energy_above_hull_meV_per_atom": 174, "magnetic_order": "none"}, "notes_on_the_results": {"notes": ["The plasma frequency is 2.82 eV at 6° from a, 2.48 at 12° from [01−1] and 2.34 at 16° from [111], with a root mean square of 2.55. On their own k-mesh, these sums have 1.07 states per eV and atom at the Fermi level.", "The resistivity times λ is 14.8 × 10⁻¹⁶ Ω m² at 9° from a, 17.5 at 13° from [01−1] and 19.4 at 16° from [111], with a harmonic mean of 17.0.", "The remaining notes are on the crystal's structure and ground state.", "Another structure of this formula, a measured one (COD 9008546) in space group Im-3m, lies 174 meV per atom below the crystal."]}, "run_times": {"this_property": ["r²SCAN single point with band energies, 11 runs (12 atoms, 240 k-points): from 22 s (bands at 320 k-points) to 63 s (bands at 995 k-points) on 16 vCPUs, summing to 6.9 min.", "BoltzTraP2, band interpolation and Boltzmann transport, 3 runs (12 atoms, 9 bands): from 5 s (190 irreducible k-points) to 12 s (1,327 irreducible k-points) on 4 vCPUs (AMD EPYC), summing to 22 s.", "BoltzTraP2, band interpolation and Boltzmann transport (12 atoms, 9 bands, 3,980 irreducible k-points): 35 s on 32 vCPUs (AMD EPYC).", "Together these used 2.2 vCPU-hours."]}}